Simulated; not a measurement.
{"formula": "YFeSbO6", "space_group": "P312", "property": "infrared spectrum", "method": {"name": "r²SCAN+U (U = 2.5 eV on Fe), from the harmonic vibrations at Γ and the Born charges, with those charges from Berry phases, and with the electronic permittivity in PBEsol+U (U = 3.5 eV on Fe)", "program": "dft", "known_error": "In our tests of r²SCAN on 200 measured infrared and Raman lines of 41 crystals, half of the frequencies were within 1.6% and nine in ten within 7%, soft ones worst, but no intensity was compared with a measurement; none of those tests was on a magnet."}, "notes": ["By symmetry, the optical modes are 3A1, seen in Raman spectra alone; 5A2, seen in infrared spectra alone; and 8E, seen in both Raman and infrared spectra.", "Only a few kinds of bond are examined in naming a mode's motion, so it may also stretch others.", "The magnetic order has less symmetry than the atoms, and the modes are averaged over its domains, so any splitting that it causes is left out.", "The lines are at their harmonic, transverse frequencies. Stability away from Γ wasn't calculated. Intensities are areas, averaged over directions and for a mole of the formula as it's written. A relative one has the largest as 100, and is null where symmetry forbids the line. Brackets give the direction of the field that is absorbed. Only the main shares of the kinetic energy are given.", "The values leave out spin–orbit coupling.", "The remaining notes are on the crystal's structure and ground state.", "In our tests on oxides, the gap in r²SCAN with a U missed measured ones by 0.5 eV on average, and was about as often too wide as too narrow.", "r²SCAN+U can choose the wrong magnetic order, or give one to a crystal that really has none."], "caution": "The crystal's structure or ground state is in some doubt; see the notes after the results.", "values": {"infrared_active_lines": 13, "strongest_line_cm-1": 470, "its_intensity_km_per_mol": 3075, "total_intensity_km_per_mol": 7734, "highest_polar_longitudinal_frequency_cm-1": 667, "lines": [{"frequency_cm-1": 166, "symmetry": "A2 (∥ c)", "relative_intensity": 1, "raman_active": false, "kinetic_energy": "Fe 43%, Sb 31%, O 23%"}, {"frequency_cm-1": 170, "symmetry": "A2 (∥ c)", "relative_intensity": 10, "raman_active": false, "kinetic_energy": "Y 56%, O 25%, Sb 17%"}, {"frequency_cm-1": 171, "symmetry": "E (⊥ c)", "relative_intensity": 14, "raman_active": true, "kinetic_energy": "Y 75%"}, {"frequency_cm-1": 247, "symmetry": "E (⊥ c)", "relative_intensity": 2, "raman_active": true, "kinetic_energy": "O 93%"}, {"frequency_cm-1": 277, "symmetry": "E (⊥ c)", "relative_intensity": 34, "raman_active": true, "kinetic_energy": "O 80%, Sb 19%"}, {"frequency_cm-1": 292, "symmetry": "A2 (∥ c)", "relative_intensity": 5, "raman_active": false, "kinetic_energy": "O 66%, Y 16%, Fe 15%"}, {"frequency_cm-1": 358, "symmetry": "E (⊥ c)", "relative_intensity": 0, "raman_active": true, "kinetic_energy": "Fe 59%, Sb 21%, O 20%"}, {"frequency_cm-1": 362, "symmetry": "A1", "relative_intensity": null, "raman_active": true, "kinetic_energy": "O 100%"}, {"frequency_cm-1": 405, "symmetry": "E (⊥ c)", "relative_intensity": 24, "raman_active": true, "kinetic_energy": "O 95%", "motion": "stretches Fe–O"}, {"frequency_cm-1": 470, "symmetry": "E (⊥ c)", "relative_intensity": 100, "raman_active": true, "kinetic_energy": "O 85%", "motion": "stretches Fe–O"}, {"frequency_cm-1": 497, "symmetry": "A2 (∥ c)", "relative_intensity": 29, "raman_active": false, "kinetic_energy": "O 73%, Fe 23%", "motion": "stretches Fe–O"}, {"frequency_cm-1": 542, "symmetry": "E (⊥ c)", "relative_intensity": 11, "raman_active": true, "kinetic_energy": "O 98%", "motion": "stretches Sb–O"}, {"frequency_cm-1": 581, "symmetry": "A2 (∥ c)", "relative_intensity": 16, "raman_active": false, "kinetic_energy": "O 87%", "motion": "stretches Sb–O"}, {"frequency_cm-1": 588, "symmetry": "A1", "relative_intensity": null, "raman_active": true, "kinetic_energy": "O 100%", "motion": "stretches Fe–O"}, {"frequency_cm-1": 653, "symmetry": "E (⊥ c)", "relative_intensity": 6, "raman_active": true, "kinetic_energy": "O 94%", "motion": "stretches Sb–O"}, {"frequency_cm-1": 691, "symmetry": "A1", "relative_intensity": null, "raman_active": true, "kinetic_energy": "O 100%", "motion": "stretches Sb–O"}]}, "structure": {"cell": {"a": 5.123, "c": 4.897}, "sites": [["Y", "1a", 0, 0, 0], ["Fe", "1d", "1/3", "2/3", 0.5], ["Sb", "1f", "2/3", "1/3", 0.5], ["O", "6l", 0.0048, 0.3647, 0.279]], "relaxed_in": "r²SCAN+U (U = 2.5 eV on Fe)", "starting_structure": "a calculated one, made by putting other elements into a structure from the Materials Project or the Crystallography Open Database and relaxing it with the learned potential PET-OMat"}, "ground_state": {"method": "r²SCAN+U", "program": "dft", "energy_above_hull_meV_per_atom": 80, "magnetic_order": "ferromagnetic", "kind_of_order_is_decided_in_this_method": false}, "notes_on_the_results": {"notes": ["HSE06 gave no electronic permittivity. In HSE06 the crystal doesn't keep its magnetic order. So PBEsol stood in for HSE06, with a U of 3.5 eV on Fe. In our tests PBEsol+U's value was 8 to 34% above HSE06's in seven magnets, and 81% in one with a narrow gap, so it doesn't compare well with another crystal's in HSE06.", "The Born charges, as means over directions and each element's atoms, are 4.52 for Y, 3.65 for Fe, 4.67 for Sb and −2.14 for O. A line's dipole needn't follow from the mean Born charges, since their principal values run from 2.59 to 4.18 for Fe, from 2.59 to 5.71 for Sb and from −3.05 to −1.09 for O.", "The remaining notes are on the crystal's structure and ground state.", "The magnetic order is undecided, since the lowest states are too close to rank with confidence.", "A distortion to a lower symmetry strains the crystal by up to 2.8% and shifts atoms by up to 0.08 Å, which is averaged out in the structure that is given."]}, "run_times": {"this_property": ["r²SCAN+U finite-difference Γ-point phonons with their ground state (9 atoms, 360 k-points, spin-polarised): 5.8 min on 16 vCPUs (Intel Xeon).", "r²SCAN+U single point with Berry-phase polarisation, 28 runs (9 atoms, 8×8×8 k-mesh, spin-polarised): 24 to 73 s each on 16 vCPUs (Intel Xeon), summing to 19 min.", "HSE06 single point (9 atoms, 72 k-points, spin-polarised): 16 min on 16 vCPUs (Intel Xeon).", "PBEsol+U single point, 9 runs (9 atoms, spin-polarised): from 10 s (48 k-points, light settings) to 47 s (360 k-points) on 4 vCPUs (Intel Xeon), summing to 2.7 min.", "PBEsol+U search for the lowest filling of the orbitals, 2 runs (9 atoms, 3×3×3 k-mesh, spin-polarised, light settings): 10 to 13 s each on 4 vCPUs (Intel Xeon).", "PBEsol+U single point with band energies (9 atoms, 360 k-points, bands at 294 k-points, spin-polarised): 27 s on 16 vCPUs (Intel Xeon).", "PBEsol+U single point with band energies (9 atoms, 360 k-points, bands at 15 k-points, spin-polarised): 43 s on 4 vCPUs (Intel Xeon).", "PBEsol+U DFPT permittivity and Born charges with their ground state (9 atoms, 360 k-points, further k-points of its own for the field's response, spin-polarised): 79 s on 16 vCPUs (Intel Xeon).", "Together these used 12 vCPU-hours."]}}